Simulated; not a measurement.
{"material": "amorphous Si₇₀B₂₄Al₆ oxynitride with 17% N", "nominal_atomic_percent": {"Al": 2.22, "B": 8.87, "N": 10.72, "O": 52.32, "Si": 25.88}, "how_its_cells_were_made": "The learned potential PET-MAD-S 1.6 cooled 6 melts of about 101 atoms (starting temperature 4200 to 4500 K) at 120 K/ps, with its pressure corrected to DFT's, to 45% of their starting temperature, and then to 300 K in a few ps. VASP, in r²SCAN+rVV10 without spin, then relaxed each glass's atoms and volume at 0 K. Springs kept the hot anions from pairing. So fast a quench leaves more disorder than a real glass has, and the composition may really crystallise or unmix.", "caution": "Some of these results are doubtful; see the notes after them.", "cell": "Number 4 of 6. One cell's values scatter about the glass's.", "atoms_in_the_cell": {"Al": 3, "B": 9, "N": 10, "O": 53, "Si": 25}, "structure": {"method": "A learned potential's quench, last relaxed in r²SCAN+rVV10 by our DFT code.", "cubic_cell_side_angstrom": 11.419, "positions_angstrom": {"Al": [[9.94, 0.84, 1.49], [8.94, 10.88, 8.91], [4.49, 10.52, 1.01]], "B": [[6.92, 3.02, 8.87], [10.19, 5.39, 9.87], [4.64, 2.1, 9.28], [2.25, 1.51, 0.72], [8.5, 0.42, 6.81], [9.26, 2.38, 8.39], [8.81, 7.18, 8.95], [8.4, 11.26, 0.16], [6.82, 0.9, 10.02]], "N": [[7.64, 11.31, 10.32], [8.8, 4.87, 1.88], [9.76, 10.94, 0.24], [8.25, 7.89, 8.07], [8.97, 1.04, 7.97], [6.11, 5.01, 2.96], [1.01, 9.9, 11.15], [6.15, 1.97, 9.56], [1.33, 3.72, 3.96], [2.18, 5.0, 10.92]], "O": [[11.4, 4.03, 1.64], [6.19, 3.82, 8.02], [2.78, 1.48, 4.38], [2.39, 11.05, 9.2], [11.02, 5.32, 8.79], [7.32, 9.64, 3.54], [8.93, 7.61, 2.87], [2.03, 1.93, 1.97], [9.26, 6.44, 9.91], [9.59, 2.4, 0.9], [8.71, 5.6, 4.46], [3.86, 9.72, 11.03], [10.16, 4.49, 10.85], [3.97, 3.05, 9.92], [6.39, 1.01, 3.52], [8.11, 0.91, 5.61], [6.81, 2.79, 1.56], [0.81, 9.29, 2.4], [1.6, 3.42, 8.82], [0.5, 1.72, 5.63], [7.95, 3.21, 3.81], [10.16, 9.76, 9.37], [8.27, 3.14, 9.01], [8.0, 0.43, 1.42], [2.86, 0.25, 0.53], [6.34, 9.03, 6.6], [0.57, 4.22, 6.6], [5.73, 0.19, 6.0], [8.67, 8.4, 5.42], [5.06, 9.38, 2.17], [8.16, 3.92, 6.36], [4.14, 5.79, 1.22], [4.08, 5.85, 3.99], [10.02, 9.83, 3.77], [1.99, 7.51, 0.69], [8.42, 10.41, 7.18], [1.05, 10.77, 4.55], [10.74, 8.35, 0.35], [4.19, 1.24, 8.34], [11.13, 0.41, 2.62], [6.1, 7.52, 4.07], [1.85, 2.18, 11.04], [3.85, 3.46, 2.81], [2.32, 0.29, 6.67], [10.99, 5.96, 3.26], [10.27, 3.47, 4.8], [5.46, 0.54, 1.05], [4.76, 9.65, 4.69], [1.97, 5.57, 2.25], [4.17, 10.14, 7.4], [10.52, 2.83, 8.29], [6.03, 5.37, 5.79], [5.99, 2.68, 5.63]], "Si": [[2.39, 3.54, 10.25], [6.57, 1.24, 5.12], [7.38, 4.02, 2.48], [6.6, 1.23, 1.93], [0.25, 3.96, 8.16], [5.68, 6.0, 4.32], [4.39, 4.99, 2.61], [1.67, 0.67, 5.27], [0.05, 10.42, 3.31], [7.92, 8.84, 6.77], [3.27, 11.4, 7.9], [0.37, 3.29, 5.29], [5.21, 10.09, 6.18], [0.86, 8.63, 0.91], [9.37, 6.06, 3.04], [2.55, 5.95, 0.75], [6.53, 3.98, 6.44], [5.77, 9.04, 3.56], [2.53, 2.68, 3.3], [8.73, 8.87, 3.87], [9.96, 3.95, 0.94], [2.5, 10.53, 10.72], [8.82, 4.04, 4.9], [10.73, 9.77, 10.88], [0.68, 4.85, 2.82]]}}, "density": {"method": "The volume that VASP's r²SCAN+rVV10 gave after the learned potential's quench.", "known_error": "It was 4% from the measured density (root mean square) in 45 oxide glasses and dense films.", "caution": "Some of these results are doubtful; see the notes after them.", "g_per_cm3": 2.08, "notes_on_the_results": {"caution": ["In this cell, 9.9% of the volume lies over 2.2 Å from any atom, where another cell of this glass has 2%. Such holes can put the density, the conductivity and the dielectric constants far under a dense film's."]}}, "thermal_conductivity": {"method": "Calculated by the harmonic theory of Allen and Feldman, in r²SCAN+rVV10 without spin, by our plane-wave PAW DFT code. That relaxed the cell's atoms again at its volume, to 0.003 eV/Å, and found its force constants by perturbation theory, at 500 eV and Γ. They were interpolated to 4×4×4 wavevectors, with the long-ranged forces of the Born charges. A mode's diffusivity sums its couplings to the others by the heat flux, and we gave that sum's delta function a Gaussian's standard deviation of 1.6 meV, which is four spacings of the lower half of the modes. The modes have Bose–Einstein statistics, and the structure is frozen at every temperature. Anharmonicity, the long free paths of sound waves, any electrons' heat and a film's interfaces are left out.", "known_error": "It usually reads low, and it failed its check on films. For about 55 bulk oxide glasses at room temperature, it gave a median 0.8 of the measured value, and 0.65 to 1.1 for eight in ten. About a quarter of those were measured as diffusivities, which we multiplied by our own heat capacities. For 19 oxide and nitride films the median was 0.8 too, but that range was 0.5 to 1.6, and it predicted the changes between one laboratory's films no better than assuming none. In–Zn and In–Ga–Zn oxides read 0.45 to 0.75, and no oxide of Hf or Zr could be checked. Other temperatures are nearly unchecked, and the cold values can be much lower still, as Si₃N₄'s was at 100 K.", "at_300_k_w_per_m_k": 0.809, "along_x_y_and_z_at_300_k_w_per_m_k": [0.807, 0.768, 0.85], "by_temperature_w_per_m_k": {"100 K": 0.386, "150 K": 0.542, "200 K": 0.657, "250 K": 0.743, "300 K": 0.809, "400 K": 0.901, "500 K": 0.959, "600 K": 0.997}}, "dielectric_response": {"method": "Perturbation theory in r²SCAN+rVV10 by our DFT code, on a shifted 2×2×2 mesh, with the ions' part from the harmonic modes at Γ. One soft mode can dominate that part in a cell.", "known_error": "These weren't themselves checked against measurements. In 356 oxide cells both constants were a median 2% above those of a method in VASP, whose static constant erred by about 25% against measured oxides. That one was 1.6 to 1.8 times too high for five of nine films with much La or Zr, and only 0.4 to 0.6 of the four highest measured constants, those of Nb₂O₅, SrTa₂O₆, LaLuO₃ and a bismuth borate.", "electronic_dielectric_constant": 2.26, "static_dielectric_constant": 4.13, "mean_born_charges_e": {"Al": 2.48, "B": 2.05, "N": -1.89, "O": -1.63, "Si": 3.18}}, "notes_on_the_results": {"caution": ["In this cell, as last relaxed in r²SCAN+rVV10 by our DFT code, boron has only two neighbours within 2 Å at 2 of 9 sites. The learned potential's fast quench often leaves such atoms, which a real glass needn't have. In r²SCAN+rVV10, cells with them typically have a harmonic mode at 1,800 to 2,100 cm⁻¹, which cells without them lack."]}, "run_times": ["r²SCAN+rVV10 relaxation, perturbation theory with a field and Allen–Feldman sums in our DFT code (100 atoms): 733 s on 16 vCPUs (AMD EPYC)."]}